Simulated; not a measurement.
{"formula": "Ti3VZn2", "space_group": "Cmmm", "property": "plasma frequency and Fermi velocity", "method": {"name": "r²SCAN", "program": "The DFT code and BoltzTraP2 26.3.1", "known_error": "In our tests on 28 metals, its plasma frequencies missed the measured ones by 13% in the median and were mostly too high, most of all in the magnets Fe and FeSn, at 1.7 and 2.6 times the measured."}, "notes": ["BoltzTraP2 interpolated the bands from 1776 irreducible k-points. The sums over the Fermi surface are at 300 K, without spin–orbit coupling. The plasma frequency is Drude's, unscreened. All electrons are taken to have one mean free path λ, which isn't calculated. Correlations that make electrons heavier are left out.", "These are the figures of the magnetic order that is given, and can change much with that order.", "The remaining notes are on the crystal's structure and ground state.", "r²SCAN can give a metal moments that are too large, or that the real one lacks, and can choose the wrong order."], "structure": {"cell": {"a": 4.449, "b": 13.31, "c": 6.303}, "sites": [["Ti", "4k", 0, 0, 0.2434], ["Ti", "8n", 0, 0.3318, 0.2442], ["V", "4i", 0, 0.1674, 0], ["Zn", "2b", 0.5, 0, 0], ["Zn", "2c", 0.5, 0, 0.5], ["Zn", "4j", 0, 0.1659, 0.5]], "relaxed_in": "r²SCAN", "starting_structure": "a calculated one from the Alexandria database"}, "values": {"plasma_frequency_eV": 1.84, "rms_fermi_velocity_1e5_m_per_s": 1.96, "resistivity_times_mean_free_path_1e-16_ohm_m2": 30.9, "lowest_plasma_frequency_eV": 1.12, "highest_plasma_frequency_eV": 2.15, "resistivity_times_mean_free_path_along_best_axis_1e-16_ohm_m2": 23.3, "resistivity_times_mean_free_path_along_worst_axis_1e-16_ohm_m2": 71.2}, "ground_state": {"method": "r²SCAN", "program": "dft", "energy_above_hull_meV_per_atom": 8, "magnetic_order": "antiferromagnetic"}, "notes_on_the_results": {"notes": ["The plasma frequency is 2.15 eV along a, 2.06 along b and 1.12 along c, with a root mean square of 1.84. On their own k-mesh, these sums have 0.52 states per eV and atom at the Fermi level.", "The resistivity times λ is 23.3 × 10⁻¹⁶ Ω m² along a, 24.9 along b and 71.2 along c, with a harmonic mean of 30.9."]}, "run_times": {"this_property": ["r²SCAN single point with band energies, 13 runs (24 atoms, 288 k-points, spin-polarised): from 29 s (bands at 50 k-points) to 9.0 min (bands at 444 k-points) on 16 vCPUs, summing to 32 min.", "BoltzTraP2, band interpolation and Boltzmann transport, 5 runs (24 atoms, 28 bands): from 5 s (50 irreducible k-points) to 22 s (1,776 irreducible k-points) on 4 vCPUs (AMD EPYC), summing to 49 s.", "Together these used 8.6 vCPU-hours."]}}